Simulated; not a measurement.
{"formula": "SrEr2O4", "space_group": "Pnma", "property": "elastic stiffness", "method": {"name": "r²SCAN, from the stresses under strains of about 1% with the atoms relaxed, at 0 K", "program": "our DFT code", "known_error": "In our tests of r²SCAN on semiconductors and insulators without moments, the bulk modulus was typically 6% from the measured one (167 crystals), and the shear modulus 4%, mostly too high (57)."}, "notes": ["The constants are the independent ones, in Voigt's notation, with x along a and y in the plane of a and b.", "The first three moduli are a polycrystal's, as Hill's means of Reuss's and Voigt's bounds, and they give the sound speeds and the Debye temperature. The hydrostatic bulk modulus is a single crystal's, in the limit of zero pressure. The minimum conductivity is Cahill's estimate of what vibrations alone would carry in the same solid fully disordered, at high temperature, and isn't the crystal's.", "An elastically stable crystal can still have unstable vibrations.", "With 4f held in the core, any softening from those electrons' order or their response to a strain is left out. In our tests on 19 such crystals of trivalent lanthanides, eight of them elements, the bulk modulus was typically 4% from the measured one.", "The remaining notes are on the crystal's structure and ground state.", "Er is calculated as trivalent, with its 4f electrons held in the core, so their moment and levels are left out. Its PAW file is pslibrary's, regenerated with an added f projector that was set by agreement with VASP.", "The gap in r²SCAN is usually too narrow, but the 4f levels that are left out, above all Pr's and Tb's, can really lie inside a wide gap, and make the real one narrower still."], "structure": {"cell": {"a": 9.999, "b": 3.366, "c": 11.805}, "sites": [["Sr", "4c", 0.247, 0.25, 0.1502], ["Er", "4c", 0.0756, 0.25, 0.388], ["Er", "4c", 0.0777, 0.25, 0.8903], ["O", "4c", 0.0746, 0.25, 0.5768], ["O", "4c", 0.2893, 0.25, 0.828], ["O", "4c", 0.3762, 0.25, 0.52], ["O", "4c", 0.4837, 0.25, 0.2835]], "relaxed_in": "r²SCAN", "starting_structure": "a calculated one from the Materials Project"}, "values": {"bulk_modulus_GPa": 131, "shear_modulus_GPa": 74.4, "young_modulus_GPa": 188, "poisson_ratio": 0.26, "elastically_stable": true, "elastic_constants_GPa": {"C11": 191, "C12": 75.9, "C13": 68.6, "C22": 298, "C23": 92.8, "C33": 245, "C44": 78.3, "C55": 67.3, "C66": 65.5}, "density_g_per_cm3": 8.13, "hydrostatic_bulk_modulus_GPa": 128, "bulk_modulus_bounds_GPa": [128, 134], "shear_modulus_bounds_GPa": [73.6, 75.3], "universal_anisotropy_index": 0.16, "bulk_over_shear_modulus": 1.76, "young_moduli_along_x_y_z_GPa": [162, 248, 204], "linear_compressibilities_along_x_y_z_per_TPa": [3.71, 1.66, 2.42], "longitudinal_sound_speed_km_per_s": 5.33, "transverse_sound_speed_km_per_s": 3.03, "mean_sound_speed_km_per_s": 3.36, "debye_temperature_K": 414, "minimum_lattice_thermal_conductivity_W_per_m_K": 1.1}, "ground_state": {"method": "r²SCAN", "program": "our DFT code", "energy_above_hull_meV_per_atom": 0, "magnetic_order_without_4f_moments": "none"}, "run_times": {"this_property": ["Our DFT code, r²SCAN relaxation in a fixed cell for the elastic constants, 7 runs (28 atoms, 60 k-points): from 87 s (3 steps) to 3.1 min (5 steps) on 4 vCPUs (Intel Xeon), summing to 18 min."]}}